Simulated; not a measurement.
{"formula": "PtS2", "space_group": "P-3m1", "property": "point defect", "of": {"defect": "As on S's site"}, "method": {"name": "HSE06 supercell at one k-point, with the atoms held where r²SCAN+rVV10 left them after a search in PBEsol, and corrected for its size", "program": "VASP 6.6.1, with our DFT code for the band gap and the permittivities, our DFT code for the step to the valence-band top, and pydefect 0.10.1 for the correction", "known_error": "Only two deep acceptors' levels were checked, which were 0.06 and 0.13 eV deeper than measured. Any check of this hybrid's levels against measurement, here or in the notes, used r²SCAN's step from the supercell's highest filled level to the valence-band top. None was repeated with the hybrid's own step, which is used here. That step is calculated in our DFT code, and is taken to be the same in VASP."}, "notes": ["Charges from +1 to −1 were calculated, in a supercell of 54 atoms whose images lie 10.7 Å apart. There, at one mean-value k-point, away from Γ, VASP relaxed seven defect structures with PBEsol, and then, with r²SCAN+rVV10, the best at each charge that the defect held. A relaxation stops, often at its first step in the second functional, once it is predicted to gain under 4 meV more in the first or 8 meV in the second, and that gain is counted. One that runs out of steps may have up to 50 meV left. The size correction (after Kumagai and Oba) uses a static permittivity of 9.9 to 19.4 by axis.", "This method has missed carriers that trap themselves on low-spin Co in its oxides, so it may miss one on Pt here, and a level near a band edge may in truth be deeper.", "Only the nearest neighbours are listed, so longer bonds may be left out."], "caution": "Some of these results are doubtful; see the notes after them.", "structure": {"cell": {"a": 3.552, "c": 5.127}, "sites": [["Pt", "1a", 0, 0, 0], ["S", "2d", "1/3", "2/3", 0.2391]], "relaxed_in": "r²SCAN+rVV10", "starting_structure": "a measured one from the Crystallography Open Database"}, "values": {"host_band_gap_eV": 1.22, "stable_charges": [0, -1], "further_charges_may_be_stable": true, "transition_levels": [{"charges": "0/-1", "above_valence_band_eV": null, "below_conduction_band_eV": null}]}, "ground_state": {"method": "r²SCAN+rVV10", "program": "our DFT code", "energy_above_hull_meV_per_atom": 0, "magnetic_order": "none"}, "notes_on_the_results": {"notes": ["VASP then ran HSE06 on three of the defect's structures and on the perfect cell, with the atoms held. Those are the states that were stable in r²SCAN or might become so, and the hybrid hasn't tested any other charge. The valence-band top is the perfect cell's highest level, moved by HSE06's own step from its k-point to the true top, and the gap of 1.2 eV is HSE06's by our DFT code. These values leave out spin–orbit coupling, which widens the ground state's gap by 0.05 eV. The step from the perfect cell's highest filled level to the valence-band top is 0.23 eV, by two HSE06 runs in our DFT code on r²SCAN+rVV10's structures: the perfect supercell at its one k-point, and the crystal's own cell on a k-mesh. Having only one k-point shifts that level, usually downwards through the exact exchange, and counting the step from it cancels that error.", "A carrier is widely spread in the hybrid. In so small a cell its exchange with itself and the size correction then make its level too deep, so that isn't settled. In our tests such acceptors came out 0.15 to 0.35 eV deeper than measured.", "A charge of +1 isn't counted, since its last carriers are probably the band's own, which only so small a cell holds near the defect.", "As the Fermi level rises through the gap, the defect's charge seems to go from +1 to 0, then −1. (+1/0) isn't settled, and came out 0.06 eV above the valence-band top and 1.16 eV below the conduction-band bottom. (0/−1) isn't settled, and came out 0.36 eV above the valence-band top and 0.86 eV below the conduction-band bottom.", "At a charge of −1, it has 3 Pt at 2.50 Å, where S had 3 Pt at 2.39 Å. At a charge of 0, with one unpaired electron and 41% of the atoms' spin on one As and three S, it has 3 Pt at 2.46 Å, where S had 3 Pt at 2.39 Å. At a charge of +1, it has 3 Pt at 2.46 Å, where S had 3 Pt at 2.39 Å.", "At a charge of +1 and 0 a carrier has a wide orbital, which in so small a cell gains up to 0.13 eV too much by exchange with itself, so it may be bound that much less.", "The remaining notes are on the crystal's structure and ground state.", "At its size, the gap in r²SCAN+rVV10 is typically 20 to 40% too narrow, by our tests, and can be under half the real one."]}, "run_times": {"this_property": ["Our DFT code, r²SCAN single point, 2 runs (3 atoms): 2 s (240 k-points) and 7 s (864 k-points) on 4 vCPUs (Intel Xeon).", "Our DFT code, r²SCAN single point with band energies, 4 runs (3 atoms): from 2 s (384 k-points, bands at 4 k-points) to 11 s (450 k-points, bands at 232 k-points) on 4 vCPUs, summing to 23 s.", "Our DFT code, HSE06 single point with band energies (3 atoms, 288 k-points, bands at 3 k-points): 16 s on 16 vCPUs (AMD EPYC).", "Our DFT code, HSE06 single point (3 atoms, 288 k-points): 7 s on 16 vCPUs (AMD EPYC).", "Our DFT code, r²SCAN DFPT Γ-point phonons, permittivity and Born charges with their ground state (3 atoms, 450 k-points, 576-point k-mesh for the field's response in a reduced basis): 79 s on 4 vCPUs (AMD EPYC).", "pydefect, finite-size charge corrections, 8 runs: 2 to 3 s each on 4 vCPUs (Intel Xeon), summing to 19 s.", "Our DFT code, HSE06 single point of the perfect supercell for the step to the valence-band top (54 atoms, 1 k-point): 14 s on 16 vCPUs (Intel Xeon).", "Our DFT code, HSE06 single point with band edges for the step to the valence-band top (3 atoms, 320 k-points): 16 s on 16 vCPUs (Intel Xeon).", "Its runs, timed or not, include those on the perfect crystal, and the semilocal search for the defect's structures."]}}